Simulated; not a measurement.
{"film": "amorphous In–Ga–Zn oxide (In:Ga:Zn = 5:1:6)", "defect": "one N in place of an O", "series": "N atoms in place of O in amorphous In–Ga–Zn oxide (In:Ga:Zn = 5:1:6), from site to site", "method": "Plane-wave PAW DFT in our DFT code, at the one k-point (¼, ¼, ¼) and at the film's own fixed lattice. r²SCAN found the structures, with the middle of a smooth cutoff at 330 eV in the searches and then at 540 eV. HSE06, DD-PBE0 and HISS are single points at those structures, at 510 eV. DD-PBE0 has 1/ε∞ = 0.256 of exact exchange, by the film's calculated ε∞, and HISS is a double range-separated hybrid. An even number of electrons was relaxed without spin, and then tested for a lower magnetic state in r²SCAN, but not in the hybrids. \"HSE06, relaxed\" is no single point, but has each structure converged again in HSE06. At each charge DFT relaxed starting structures about the site. Where a first round of those gave a form of the wanted sort, with an even number of electrons, a learned potential proposed more. The lowest form of that sort was taken, which needn't be the lowest in the cell. Where hops were searched, it then settled, step by step, into any lower minimum that it reaches with its charge kept, either over less than 0.2 eV or, if that minimum is no hop away, by a way no higher than its lowest hop. The film wasn't annealed about it. At −1 it's the ion N³⁻ at the chosen O's site, or within 2.5 Å of it. At 0 that N has one hole, and at +1 it's bonded to a neighbouring O, wherever the two then lie. A lone N with two holes, or one that is bonded to several O, wasn't searched. A single hole counts as trapped if two atoms have at least 0.45 of its spin in r²SCAN, by Hirshfeld's moments. r²SCAN tends to spread a hole, and to distort the film too little about it. It may find none where a hybrid would, and the hybrids' single points may bind one too weakly. That, or a missed form, would make the correlation energy U too low. A formation energy has the Fermi level at the same method's conduction edge, counts N from ½N₂ and O from ½O₂ at rest, and has Kumagai and Oba's correction for a charge's images. A level (q/q′) is the Fermi level at which those charges' lowest forms tie. Unless they say otherwise, levels are counted from the same method's conduction edge in the perfect cell, with its atoms at rest, so a positive one is in the band. The valence edge is that cell's highest filled level, and a level under it means that the holes would rather be in the band. Two charges' forms may lie at different places, and what is calculated from both then includes the energy of that move. The edges are from a 2×2×2 mesh through Γ. Electrons that spread over more than a quarter of the atoms are the band's, and give no value. Atoms' charges and spins, lengths and harmonic wavenumbers are r²SCAN's, the last with all but the defect's own atoms held. A free energy adds the ideal gases, those atoms' modes and an O₂'s spin states, less the chosen O's three modes for each O of the film that those atoms include or replace, and no other change in the film's vibrations or edges. To see whether the glass itself had relaxed, each of r²SCAN's forms was undone and relaxed, which can miss a gain. A form one hop away wasn't, and may include one. It's the end of a hop that was recorded, and others may end lower. In, Ga and Zn count as bonded to O, F or N within 2.65, 2.35 and 2.5 Å, and to Cl within 0.35 more. Two anions are bonded within 2.1 Å, or 2.3 with Cl. A metal's count of O leaves out an added O₂. Its bond to O is broken or made if it passes that length by 0.15 Å on both sides. Coordinates are in Å from the middle of the defect's anions, or from the O that has most of a lone hole, as are a form's distances to the chosen site and to other forms. The film's change leaves out any atom that is added or taken out, with its bonds.", "film's_making": "The film is modelled by 7 cubic, periodic and stoichiometric cells of 162 atoms, with no surface and no hydrogen of their own. A learned potential cooled each from a melt, at 10 K/ps from 1,900 to 700 K, at no pressure. 1 more of this film's cells was dropped for beginning to crystallise. r²SCAN relaxed the cells to zero pressure, though a cube keeps a shear stress of about 1 GPa, and aged them: it put a vacancy (neutral, and +2) or a proton at each O, or a hydride beside each metal atom, relaxed, undid that and relaxed again, and kept any form that was over 0.04 eV lower with no O–O or metal–metal bond. A wider search can still find lower ones. A sputtered or ALD film isn't made so, and its structure may differ.", "known_errors": "At 30 sites of ten such defects in three compositions, r²SCAN's search was repeated with up to twice the starts and other random shakes. Of their 55 forms, 51 kept their energy within 0.05 eV. The other four differed by 0.3 to 0.5 eV (20 to 35% of r²SCAN's mean gap), two each way, so a search can miss a lower form. In cells four times as large, relaxed again in r²SCAN at the lower cutoff and with no new search, 55 formation energies moved by 0.13 eV, and 39 levels by 0.12 (root mean squares; both about 9% of that gap). Those of charged added O, of two holes and of two trapped electrons moved by up to 0.5. At the same structures, 16 r²SCAN levels differed in VASP by 0.04 eV, and 47 formation energies by 0.08 (root mean squares; 3 and 6% of that gap). From each method's conduction edge, 27 two-electron levels of added O, and of N, F or Cl in an O's place, lay on average 0.60 eV higher in r²SCAN than in the RPA with G₀W₀'s edge, and 0.42 higher in HSE06 (20 and 14% of G₀W₀'s gap). DD-PBE0's and HISS's differed from the RPA's by 2 and 4% of it (root mean squares).", "lab_check": "No energy or level of this defect in an amorphous film was compared with a measurement, so those and their trends with composition are unchecked. In crystals, the enthalpies of making Zn₃N₂, GaN and InN from their metals' oxides and N₂, with O₂ given off, were compared with measured ones, at 298 K and with r²SCAN's harmonic modes. HSE06's were 8% too low (0.39 eV for each N; a root mean square), which misses our bar of 0.2 eV, DD-PBE0's 8%, r²SCAN's 6% and HISS's 3%. HSE06's changes between metals were off by 22% of the measured changes, within our bar of 50%. In crystalline ZnO, the (0/−1) level's depth under the conduction edge was compared with a measured optical threshold. HSE06's was 45% too shallow (0.95 eV), which misses our bar of 0.3 eV, r²SCAN's 72%, DD-PBE0's 30% and HISS's 27%, though a threshold can overstate a level's depth. There HSE06 puts most of the neutral form's hole on N, as is observed. The level's change between oxides is unchecked. HSE06's gap of amorphous InGaZnO₄ is 21% under measured ones, and DD-PBE0's and HISS's are 8 to 9% over.", "cell": {"atoms": "In30 Ga6 Zn36 O90", "side_Å": 12.78, "film's_density_g/cm³": 6.14}, "site": "cell 3, site 97 (In4), an O that was chosen at random, apart from its cell's others", "that_O_in_the_perfect_film": {"its_metals_(and_how_many_O_each_has)": "In at 1.99 Å (4 O), In at 2.19 Å (6 O), In at 2.20 Å (6 O), In at 2.24 Å (6 O)", "Bader_charge_e": -1.27, "electron's_potential_energy_over_the_mean_at_O_eV": -0.41, "atoms_within_3.5_Å_of_it_xyz": "O 0.00 0.00 0.00; In 1.70 0.40 0.95; In -0.37 -2.01 -0.80; In -0.75 1.07 -1.76; In -1.82 -0.22 1.29; O -2.29 -0.48 -0.84; O -1.02 -2.14 1.30; O 0.22 -0.99 -2.64; O 0.45 2.65 -1.10; O -1.92 1.82 1.70; O -0.12 0.06 3.27; O 2.25 -1.10 2.27; O 3.05 1.47 -0.17"}, "cell's_gap_eV": {"r²SCAN": 0.97, "HSE06": 2.08, "DD-PBE0": 2.82, "HISS": 2.95, "HSE06, relaxed": 2.13}, "calculated_static_permittivity_in_the_correction": 13.6, "charges": [{"charge": "+1", "starting_structures": "33", "it_is": "N bonded to an O", "bonds": ["O–N at 1.513 Å"], "its_anions": [{"atom": "O", "its_metals_(and_how_many_O_each_has)": "Zn at 1.99 Å (4 O), Zn at 2.04 Å (4 O), In at 2.49 Å (5 O)", "Bader_charge_e": -0.87}, {"atom": "N", "its_metals_(and_how_many_O_each_has)": "In at 2.14 Å (5 O), In at 2.14 Å (4 O), Zn at 2.17 Å (4 O)", "Bader_charge_e": -0.82}], "from_the_chosen_site_Å": 2.38, "film's_change": {"furthest_move": "O by 0.55 Å", "move_over_0.5_Å": "1 O and 1 In", "bonds_broken": "1 Zn–O"}, "atoms_within_3.5_Å_xyz": "O 0.39 0.40 -0.51; N -0.39 -0.40 0.51; In -1.24 -1.35 -1.20; Zn -0.35 2.29 -0.77; Zn 2.25 0.98 -0.09; Zn -2.08 0.85 1.04; In 0.99 -1.51 1.71; O -0.87 2.42 1.12; O 2.67 -0.86 0.61; O -2.82 0.37 -0.78; Zn 0.60 2.23 2.39; O 2.37 1.84 1.68; O 0.09 -3.09 -1.51; O -2.46 -0.46 2.40", "its_own_atoms'_wavenumbers_cm⁻¹": [751, 604, 458, 406, 281, 271], "highest_filled_Kohn–Sham_level,_where_it's_over_the_valence_edge_and_lies_at_the_defect,_from_the_conduction_edge_eV": {"r²SCAN": -0.68, "HSE06": -1.63, "DD-PBE0": -2.38, "HISS": -2.46, "HSE06, relaxed": -1.54}, "formation_energy_eV": {"r²SCAN": 5.25, "HSE06": 5.38, "DD-PBE0": 5.73, "HISS": 6.05, "HSE06, relaxed": 5.39}, "of_which_the_images'_correction_in_r²SCAN_eV": 0.09, "to_add_for_a_free_energy_eV": {"against": "1 bar of N₂ and 0.2 bar of O₂", "100 °C": -0.09}}, {"charge": "0", "starting_structures": "8, of which 2 shared their charge with a band, or had no bond to hold it and 3 spread the hole over many atoms", "its_anions": [{"atom": "N", "its_metals_(and_how_many_O_each_has)": "In at 2.07 Å (3 O), In at 2.15 Å (4 O), In at 2.28 Å (4 O), In at 2.32 Å (4 O)", "Bader_charge_e": -1.24, "spin": 0.48}], "atoms_with_at_least_0.1_of_the_hole's_spin": [{"atom": "N", "its_metals_(and_how_many_O_each_has)": "In at 2.07 Å (3 O), In at 2.15 Å (4 O), In at 2.28 Å (4 O), In at 2.32 Å (4 O)", "Bader_charge_e": -1.24, "spin": 0.48, "is_the_defect's_own_atom": true}, {"atom": "O", "its_metals_(and_how_many_O_each_has)": "In at 2.12 Å (4 O), In at 2.22 Å (6 O), In at 2.26 Å (4 O), In at 2.45 Å (6 O)", "Bader_charge_e": -1.23, "spin": 0.15, "from_the_first_Å": 2.6, "is_the_defect's_own_atom": false}, {"atom": "O", "its_metals_(and_how_many_O_each_has)": "Zn at 1.97 Å (4 O), Zn at 2.02 Å (4 O), In at 2.05 Å (4 O)", "Bader_charge_e": -1.21, "spin": 0.13, "from_the_first_Å": 2.84, "is_the_defect's_own_atom": false}], "from_the_chosen_site_Å": 0.34, "film's_change": {"furthest_move": "O by 1.23 Å", "move_over_0.5_Å": "1 O and 1 In", "bonds_broken": "4 In–O", "bonds_made": "3 In–O and 1 Zn–O"}, "atoms_within_3.5_Å_xyz": "N 0.00 0.00 0.00; In 1.59 0.58 1.20; In 0.11 -2.05 -0.63; In -1.79 -0.14 1.41; In 0.18 1.14 -2.01; O -0.78 -2.01 1.45; O 0.61 -0.97 -2.60; O 0.76 2.64 -0.74; O -3.09 -0.08 -0.18; O -1.67 1.87 2.05; O 3.20 1.36 0.12", "formation_energy_eV": {"r²SCAN": 4.67, "HSE06": 4.83, "DD-PBE0": 4.86, "HISS": 5.07, "HSE06, relaxed": 4.79}}, {"charge": "−1", "starting_structures": "25", "it_is": "a nitride ion", "its_anions": [{"atom": "N", "its_metals_(and_how_many_O_each_has)": "In at 2.06 Å (3 O), In at 2.11 Å (4 O), In at 2.17 Å (4 O), In at 2.22 Å (4 O)", "Bader_charge_e": -1.47}], "from_the_chosen_site_Å": 0.39, "film's_change": {"furthest_move": "O by 1.25 Å", "move_over_0.5_Å": "1 O and 1 In", "bonds_broken": "4 In–O", "bonds_made": "3 In–O and 1 Zn–O"}, "atoms_within_3.5_Å_xyz": "N 0.00 0.00 0.00; In 1.58 0.56 1.19; In 0.10 -2.05 -0.52; In 0.16 1.12 -1.85; In -1.70 -0.17 1.42; O -0.82 -2.09 1.58; O 0.61 -1.01 -2.58; O 0.80 2.73 -0.73; O -3.10 -0.10 -0.10; O -1.65 1.86 2.09; O 3.21 1.37 0.15", "its_own_atoms'_wavenumbers_cm⁻¹": [621, 581, 470], "highest_filled_Kohn–Sham_level,_where_it's_over_the_valence_edge_and_lies_at_the_defect,_from_the_conduction_edge_eV": {"HISS": -2.72}, "formation_energy_eV": {"r²SCAN": 3.69, "HSE06": 3.4, "DD-PBE0": 3.09, "HISS": 3.21, "HSE06, relaxed": 3.36}, "of_which_the_images'_correction_in_r²SCAN_eV": 0.11, "to_add_for_a_free_energy_eV": {"against": "1 bar of N₂ and 0.2 bar of O₂", "100 °C": -0.05}}], "between_the_charges'_forms_in_r²SCAN_Å": {"+1 and 0": 2.4, "+1 and −1": 2.4, "0 and −1": 0.1}, "levels_from_the_conduction_edge_eV": {"(+1/−1)": {"r²SCAN": -0.78, "HSE06": -0.99, "DD-PBE0": -1.32, "HISS": -1.42, "HSE06, relaxed": -1.02}, "(+1/0)": {"r²SCAN": -0.58, "HSE06": -0.55, "DD-PBE0": -0.87, "HISS": -0.98, "HSE06, relaxed": -0.6}, "(0/−1)": {"r²SCAN": -0.97, "HSE06": -1.43, "DD-PBE0": -1.76, "HISS": -1.86, "HSE06, relaxed": -1.43}}, "those_levels_over_the_valence_edge_eV": {"(+1/−1)": {"r²SCAN": 0.2, "HSE06": 1.09, "DD-PBE0": 1.51, "HISS": 1.53, "HSE06, relaxed": 1.11}, "(+1/0)": {"r²SCAN": 0.39, "HSE06": 1.53, "DD-PBE0": 1.95, "HISS": 1.97, "HSE06, relaxed": 1.53}, "(0/−1)": {"r²SCAN": 0.0, "HSE06": 0.65, "DD-PBE0": 1.06, "HISS": 1.08, "HSE06, relaxed": 0.7}}, "correlation_energy_U,_the_second_electron's_level_less_the_first's_eV": {"r²SCAN": -0.4, "HSE06": -0.88, "DD-PBE0": -0.89, "HISS": -0.89, "HSE06, relaxed": -0.83}, "stablest_of_these_charges_at_the_conduction_edge,_before_any_hop": {"r²SCAN": "−1", "HSE06": "−1", "DD-PBE0": "−1", "HISS": "−1", "HSE06, relaxed": "−1"}, "those_methods_agree_on_it": true, "formation_energy_of_this_site's_bare_vacancy,_before_any_settling_elsewhere,_by_charge_eV": {"+2": {"r²SCAN": 2.17, "HSE06": 2.5, "DD-PBE0": 3.17, "HISS": 3.54, "HSE06, relaxed": 2.56}, "0": {"r²SCAN": 2.82, "HSE06": 2.54, "DD-PBE0": 2.56, "HISS": 2.94, "HSE06, relaxed": 2.55}}, "energy_of_filling_it_from_½N₂,_with_electrons_at_the_conduction_edge_eV": {"from charge 0 to −1": {"r²SCAN": 0.88, "HSE06": 0.86, "DD-PBE0": 0.53, "HISS": 0.27, "HSE06, relaxed": 0.81}, "from charge +2 to −1": {"r²SCAN": 1.52, "HSE06": 0.9, "DD-PBE0": -0.07, "HISS": -0.33, "HSE06, relaxed": 0.79}}, "note_on_the_runs": "A run of rough relaxations has up to four, with the time of all and the steps of the longest.", "run_times": ["rough r²SCAN relaxations of a search, in our DFT code, 27 runs (162 atoms): 79 to 1,054 s each on 4 vCPUs (AMD EPYC, Intel Xeon).", "relaxations with a learned potential, and not DFT, 2 runs (162 atoms): 6 to 7 s each on one shared H100.", "r²SCAN relaxation and single point, in our DFT code, 5 runs (162 atoms): 172 to 1,110 s each on 8 vCPUs (AMD EPYC, Intel Xeon).", "single points in HSE06, DD-PBE0, HISS, with the search for lower states, in our DFT code, 3 runs (162 atoms): 72 to 135 s each on one H100.", "HSE06 relaxation and single point, in our DFT code, 3 runs (162 atoms): 25 to 56 s each on one H100.", "r²SCAN force constants by finite differences, in our DFT code, 3 runs (162 atoms): 206 to 398 s each on 8 vCPUs (AMD EPYC, Intel Xeon).", "the molecule N₂ in each method, with its modes, in our DFT code (2 atoms): 102 s on 8 vCPUs (AMD EPYC).", "the molecule O₂ in each method, in our DFT code (2 atoms): 66 s on one H200.", "rough r²SCAN relaxations of a search, in our DFT code (162 atoms): 49 s on 8 vCPUs (AMD EPYC).", "r²SCAN relaxation and single point, in our DFT code (162 atoms): 16 s on one H200.", "single points in HSE06, DD-PBE0, HISS, with the search for lower states, in our DFT code (162 atoms): 36 s on one H200.", "HSE06 relaxation and single point, in our DFT code (162 atoms): 24 s on one H200.", "single points in r²SCAN, HSE06, DD-PBE0, HISS, with the search for lower states, in our DFT code (162 atoms): 139 s on one H200.", "single points in HSE06, with the search for lower states, in our DFT code (162 atoms): 37 s on one H200."]}